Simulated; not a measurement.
{"material": "I4/mmm ZrH₂(101) on P-3m1 NiTe₂(0001)", "family": "joints between two conductors", "design": {"substrate": "NiTe2", "film": "ZrH2", "fit": 1}, "method": "One abrupt interface between two stoichiometric slabs in vacuum, at 0 K, with the film strained to the substrate. Indices are on the axes of each space group's standard setting. Each crystal was relaxed beforehand in r²SCAN+rVV10 in VASP. The learned potential PET-MAD ranked its faces and endings, and with D3 chose the arrangement, and but for magnetic metals and some other magnets set the film's thinning and inner displacements and each slab's far face, which DFT holds as they are. r²SCAN+rVV10 in our DFT code (PAW, 480 eV, dipole correction) relaxed up to 6 Å on each side of the interface, and the same atoms of each slab alone, for up to three pairs of endings. The values are those of the pair with the highest work of separation less the cost of its two cuts, which is the potential's less what the bare slabs gain in DFT.", "check_against_measurements": {"summary": "The works were compared with published values for 30 pairs. The 6 pairs of solid elements, whose values rest on estimated surface energies, were 0.27 J/m² off (root mean square), but the 24 of a metal on a carbide, nitride or boride, mostly measured as liquid drops and then raised by 28% (the median by which the solid metals' calculated surface energies exceed their liquids' measured surface tensions), were 1.3 J/m² too high on average, and their differences hardly beat predicting none (1.15 against 1.26 J/m²). The work functions of 41 faces, nearly all of elements, were 0.31 eV off, and 0.11 eV too low on average. Works between other compounds, and the distance, are unchecked. About a fifth of the library was added after this comparison: most of its magnets, ordered alloys and semimetals, every crystal of over 24 atoms, and those with Pr, Nd or a noble gas.", "properties": {"work of separation": {"bar": "missed, with an error in a change of 1.18 J/m², against a bar of 0.45 and 1.44 for predicting no change", "least_change_taken_as_resolved": "1.45 J/m²"}, "contact potential": {"bar": "missed, with an error in a change of 0.41 eV, against a bar of 0.30 and 0.82 for predicting no change", "least_change_taken_as_resolved": "0.45 eV"}}}, "warnings": ["Nothing tests how far the two crystals would react in time, or whether this interface could be grown. Other faces, endings or oxygen contents can give very different values."], "substrate": {"formula": "NiTe2", "space_group": "P-3m1", "lattice_lengths_A": [3.849, 3.849, 5.288], "face": "(0001)", "cells_in_the_ending": 1, "outer_planes_before_relaxing": "Te, Ni at 1.3 Å, Te at 2.6 Å", "on_the_relaxed_bare_face": "each element's outermost atom lies at a depth of 0.0 Å for Te and 1.3 Å for Ni", "bare_work_function_eV": 4.68}, "film": {"formula": "ZrH2", "space_group": "I4/mmm", "lattice_lengths_A": [3.508, 3.508, 4.443], "face": "(101)", "cells_in_the_ending": 1, "outer_planes_before_relaxing": "H, Zr at 0.7 Å, H at 1.4 Å, H at 2.8 Å", "on_the_relaxed_bare_face": "each element's outermost atom lies at a depth of 0.0 Å for H and 0.9 Å for Zr", "note": "The lattice lengths are the unstrained crystal's, and the bare levels the strained film's.", "bare_work_function_eV": 3.9}, "fit": "4 cells of ZrH₂(101) on 3 of NiTe₂(0001), with [1-1-1] along [1-100], in 38.5 Å² and 75 atoms; the film is strained by +2.0% and −5.0% in the plane and +1.7% along its normal", "values": {"work_of_separation_J_per_m2": 1.3, "shortest_distance_across_A": 2.74, "contact_potential_eV": -0.79}, "standard_errors": {}, "definitions": {"work_of_separation_J_per_m2": "The energy to part the interface into two relaxed slabs, with the film still strained.", "shortest_distance_across_A": "The shortest distance between an atom of the substrate and one of the film.", "contact_potential_eV": "The film's work function less the substrate's, on the bare faces that join."}, "search": ["the learned potential PET-MAD, with D3's dispersion, relaxed 32 placings, and has a work of separation of 1.48 J/m² for this one", "NiTe₂ ends, before relaxing and in one cell of its face, in Te, Ni at 1.3 Å, Te at 2.6 Å", "ZrH₂ ends, before relaxing and in one cell of its face, in H, Zr at 0.7 Å, H at 1.4 Å, H at 2.8 Å"], "other_endings": [], "bonding": "shortest distance across 2.74 Å (H–Te, the film's atom first); contacts within 1.17 times their covalent radii and 0.7 Å of both atoms' shortest: Zr–Te 18.2 per nm² at 2.93–3.14 Å", "structure": {"cell_A": [[0.0, 6.667, 0.0], [-5.774, -3.333, 0.0], [0.0, 0.0, 38.4]], "symbols": "Te Ni Te Te Ni Te Te Ni Te Te Ni Te Te Ni Te Te Ni Te Te Ni Te Te Ni Te Te Ni Te H Zr H H Zr H H Zr H H Zr H H Zr H H Zr H H Zr H H Zr H H Zr H H Zr H H Zr H H Zr H H Zr H H Zr H H Zr H H Zr H", "substrate_atoms": 27, "positions_from_the_learned_potential_A": [[-1.92, 1.11, 6.55], [-3.85, -0.01, 7.88], [-3.85, 2.22, 9.15], [-1.92, 1.11, 11.89], [-3.85, 0.0, 13.19], [-3.85, 2.22, 14.49], [-1.97, 1.11, 17.14], [-3.84, 0.0, 18.44], [-3.84, 2.21, 20.05], [-3.85, 4.44, 6.55], [-5.77, 3.33, 7.88], [-0.0, 2.22, 9.15], [-3.85, -2.22, 11.89], [0.0, 0.0, 13.19], [-0.0, 2.22, 14.49], [-3.81, 4.39, 17.15], [-5.76, 3.33, 18.44], [-5.76, -1.11, 19.63], [-0.0, 4.44, 6.55], [-1.92, 3.33, 7.88], [-1.93, 5.55, 9.15], [-0.0, 4.44, 11.89], [-1.92, 3.33, 13.19], [-1.92, 5.56, 14.49], [-5.74, 1.16, 17.15], [-1.92, 3.33, 18.45], [-1.91, 5.56, 19.89], [-1.75, 5.33, 31.85], [-2.72, 0.33, 30.97], [-0.8, 3.68, 30.26], [-2.8, 0.46, 28.91], [-0.89, 3.82, 28.11], [-1.86, 5.5, 27.39], [-0.93, 3.88, 26.03], [-1.9, 5.54, 25.29], [-2.87, 0.56, 24.52], [-1.91, 5.55, 23.18], [-2.86, 3.88, 22.39], [-0.91, 3.85, 21.87], [-1.75, 2.0, 31.85], [-2.72, 3.67, 30.97], [-0.8, 0.35, 30.26], [-2.8, 3.79, 28.91], [-0.89, 0.48, 28.11], [-1.86, 2.17, 27.39], [-0.93, 0.53, 26.03], [-1.9, 2.21, 25.31], [-2.87, 3.87, 24.51], [-1.89, 2.21, 23.21], [-2.88, 0.55, 22.39], [-0.93, 0.6, 21.87], [-4.64, 3.66, 31.85], [-5.61, -1.33, 30.97], [-3.69, 2.01, 30.26], [-5.68, -1.21, 28.91], [-3.77, 2.15, 28.11], [-4.75, 3.83, 27.39], [-3.82, 2.2, 26.03], [-4.78, 3.88, 25.31], [-5.75, -1.12, 24.6], [-4.8, -2.77, 23.2], [-5.76, 2.23, 22.39], [-3.84, 2.22, 22.78], [-4.64, 0.33, 31.85], [-5.61, 2.0, 30.97], [-3.69, -1.32, 30.26], [-5.68, 2.13, 28.91], [-3.77, -1.18, 28.11], [-4.75, 0.5, 27.39], [-3.8, -1.13, 26.03], [-4.78, 0.54, 25.31], [-5.73, 2.21, 24.51], [-4.81, 0.54, 23.21], [-5.76, -1.11, 22.53], [-3.89, -1.13, 21.87]], "relaxed_positions_A": [[-1.92, 1.11, 6.55], [-3.85, -0.01, 7.88], [-3.85, 2.22, 9.15], [-1.92, 1.11, 11.89], [-3.85, 0.0, 13.19], [-3.85, 2.22, 14.49], [-1.98, 1.12, 17.1], [-3.85, -0.01, 18.4], [-3.84, 2.22, 20.05], [-3.85, 4.44, 6.55], [-5.77, 3.33, 7.88], [-0.0, 2.22, 9.15], [-3.85, -2.22, 11.89], [0.0, 0.0, 13.19], [0.0, 2.22, 14.49], [-3.83, 4.4, 17.1], [-5.79, 3.35, 18.4], [-5.77, -1.1, 19.63], [-0.0, 4.44, 6.55], [-1.92, 3.33, 7.88], [-1.93, 5.55, 9.15], [0.0, 4.44, 11.89], [-1.92, 3.33, 13.19], [-1.92, 5.56, 14.49], [-5.74, 1.17, 17.1], [-1.91, 3.34, 18.4], [-1.92, 5.56, 19.9], [-1.73, 5.3, 31.92], [-2.7, 0.3, 31.04], [-0.79, 3.65, 30.33], [-2.78, 0.43, 28.98], [-0.87, 3.78, 28.18], [-1.84, 5.47, 27.46], [-0.92, 3.86, 26.08], [-1.89, 5.54, 25.29], [-2.87, 0.55, 24.54], [-1.91, 5.56, 23.2], [-2.88, 3.89, 22.37], [-0.91, 3.84, 21.86], [-1.73, 1.96, 31.92], [-2.7, 3.63, 31.04], [-0.79, 0.32, 30.33], [-2.78, 3.76, 28.98], [-0.87, 0.45, 28.18], [-1.84, 2.13, 27.46], [-0.93, 0.52, 26.08], [-1.9, 2.21, 25.33], [-2.87, 3.86, 24.54], [-1.92, 2.22, 23.21], [-2.88, 0.57, 22.38], [-0.94, 0.63, 21.86], [-4.62, 3.63, 31.92], [-5.59, -1.37, 31.04], [-3.67, 1.98, 30.33], [-5.66, -1.24, 28.98], [-3.76, 2.12, 28.18], [-4.73, 3.8, 27.46], [-3.81, 2.19, 26.06], [-4.78, 3.86, 25.33], [-5.74, -1.13, 24.65], [-4.8, -2.77, 23.21], [-5.76, 2.23, 22.37], [-3.84, 2.23, 22.79], [-4.62, 0.3, 31.92], [-5.59, 1.97, 31.04], [-3.67, -1.35, 30.33], [-5.66, 2.09, 28.98], [-3.76, -1.22, 28.18], [-4.73, 0.47, 27.46], [-3.8, -1.15, 26.08], [-4.77, 0.54, 25.33], [-5.73, 2.2, 24.54], [-4.81, 0.56, 23.21], [-5.77, -1.1, 22.56], [-3.91, -1.12, 21.86]], "largest_force_eV_per_A": 0.014}, "run_times": ["structure search with the learned potential PET-MAD and D3 (75 atoms): 185 s on 16 vCPUs (AMD EPYC).", "r²SCAN+rVV10 relaxation of a slab in our DFT code, 3 runs (27 to 75 atoms): 78 to 368 s each on 16 vCPUs (Intel Xeon).", "r²SCAN+rVV10 single point of a slab in our DFT code, 3 runs (27 to 75 atoms): 62 to 147 s each on 16 vCPUs (Intel Xeon)."]}